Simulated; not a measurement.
{"material": "HfO2 with Al on 6.25% of the cation sites and compensating vacancies on 1.56% of the O sites, as a (111) film at +2% biaxial strain", "series": ["Fluorite oxides with 2 Al on cation sites and 1 anion vacancy, in a cell of 32 formula units, as a (111) film at +2% strain: the host changes", "HfO2 with 2 Al on cation sites and 1 anion vacancy, in a cell of 32 formula units, as a (111) film: the strain changes", "HfO2 with 2 X on cation sites and 1 anion vacancy, in a cell of 32 formula units, as a (111) film at +2% strain: the element X changes", "HfO2 with 2n Al on cation sites and n anion vacancies, in a cell of 32 formula units, as a (111) film at +2% strain: the number n changes"], "method": "Plane-wave PAW DFT in our DFT code, with static nuclei, in a neutral periodic cell of 32 formula units, Hf30Al2O63. Structures were searched with the learned potential PET-MAD, which also proposed the steps, and relaxed on r²SCAN+rVV10's forces at the k-point (¼, ¼, ¼). Values in r²SCAN, PBEsol and LDA are each relaxed again in that functional, on its own lattice, and HSE06's are single points on the r²SCAN+rVV10 structures. Energies, gaps and charges are taken on four k-points that include Γ, after a search for lower electronic states, which also tries spin in the main method, and in the others if the gap is narrow. A gap is between the last filled and the first empty level there, a defect's included. The smooth cutoff is centred at 570 eV, or 510 eV in HSE06. The film is a bulk cell with no surfaces, whose plane is held at this strain from the same composition's stress-free polar phase (positive is tensile). It can stretch and shear out of that plane. The polar phase's long axis is a, its polar and spacer layers alternate along b, and its polar axis is c. Space groups are those of the pure oxides. The starting state was tested for a plateau by relaxing its atoms further, towards 0.001 eV/Å, and then its cell if they moved, and any fall of over 0.5 meV per formula unit was kept. The reversed states and any minimum on a route weren't tested so. The cations are in one fixed quasi-random arrangement. Coordinations are Hoppe's effective ones, with their weighted bond lengths. The dopants' and vacancies' sites aren't searched again in the reversed state, so it can differ in energy. Uniform reversal is a climbing elastic band on which the rows of anions along c are held in step, as is the ions' net shift along a and b. The atoms are otherwise free. A barrier is its top over the starting state. That top wasn't tested for a second unstable direction, so a lower way may lie beside it. The polarisation is half the charge that a reversal moves along c, by Berry phases. Those phases, and the images' and the reversed state's energies, are at (¼, ¼, ¼). The steepest slope is the field along c at which the band's own path would run downhill throughout. Nothing is relaxed in a field, so it only estimates the intrinsic coercive field. Real films switch by nuclei and moving walls, at lower fields. The free path holds no atoms, and its barrier depends on the cell's size. It was searched with PET-MAD, on which its way between the saddles rests. The other methods have only the saddle that is highest in the main one.", "known_errors": ["The checks against measurements give mean differences, for r²SCAN+rVV10 unless another method is named. Our marks were set beforehand. A value's is in brackets, and changes between compositions or stresses have to be within 50% of their size, with 80% going the right way.", "The polarisation by the tetragonal route, against spontaneous ones inferred from Y-doped HfO2 films: 12% off on 3 values (mark 20%). This met our marks.", "That polarisation, against √3 times the remanent one of (111) HfO2 films with Ce, Y or Zr: 2.1 times as large on 5 values (mark 20%); the changes are 46% off; 2 of 2 go the right way. This missed our marks. A remanent value counts only the part of a film that is polar and switches.", "The steepest slope of a uniform reversal's energy against its polarisation, on the route where it's least, against the coercive fields along c of (111) HfO2 films with Ce, Y or Zr: 7.7 times as large on 5 values (mark 50%). This missed our marks. Films switch by nuclei and moving walls.", "Barriers have no measured values. Other dopants weren't checked, nor the effects of vacancies or strain.", "VASP's r²SCAN+rVV10 differs by 4% on 22 barriers (of 74 meV per formula unit on average).", "In undoped crystals, on 24 barriers (of 106 meV per formula unit on average), the differences from the RPA are 5% for r²SCAN+rVV10, 7% for r²SCAN, 5% for PBEsol, 9% for LDA and 12% for HSE06.", "The free path is searched twice, the second time harder, and the lower sound one is kept. ", "Our DFT code warns that the Berry phases' mesh is coarse, but 2×2×4 k-points changed 15 polarisations by 0.3% at most.", "Another quasi-random arrangement of the dopants changed 48 uniform barriers by 11% on average, and 37 meV per formula unit at most."], "doubts": ["Some of these results are doubtful; see the notes after them."], "starting_state": {"r²SCAN+rVV10": {"a_b_c_A": [5.256, 5.051, 5.043], "angles_deg": [91.6, 91.8, 91.3], "volume_per_cation_site_A3": 33.43, "by_element": {"Al": {"coordination": 5.1, "bond_A": 1.912, "bader_charge_e": 2.6}, "Hf": {"coordination": 6.5, "bond_A": 2.125, "bader_charge_e": 2.73}, "O": {"coordination": 3.3, "bond_A": 2.111, "bader_charge_e": -1.38}}, "mean_anion_shifts_from_fluorite_A": {"tetragonal_along_a": 0.371, "polar_along_c": 0.206, "antipolar_along_c": 0.26}, "mean_stress_in_the_plane_GPa": 3.5}, "gap_eV": {"r²SCAN+rVV10": 4.22, "HSE06": 5.38}}, "uniform_reversal": {"by the tetragonal structure": {"motion": "The threefold oxygens go back through their fluorite sites, and the same layers end polar.", "barrier_meV_per_formula_unit": {"r²SCAN+rVV10": 45.0, "HSE06": 42.7}, "polarisation_uC_per_cm2": {"r²SCAN+rVV10": 35.3}, "steepest_slope_as_a_field_there_and_back_MV_per_cm": {"r²SCAN+rVV10": [13.1, 7.6]}, "reversed_state's_energy_meV_per_formula_unit": {"r²SCAN+rVV10": 37.1}, "r²SCAN+rVV10": {"tetragonal_minimum": "a distorted one, in which only 50% of the Hf and Zr that could have eight bonds keep them", "polarisation_normal_to_the_film_uC_per_cm2": 20.1, "anions'_mean_travel_against_the_cations_A": 0.389, "effective_charge_of_an_anion_over_that_travel_e": -1.92, "images": {"charge_switched_uC_per_cm2": [0.0, 4.7, 10.8, 17.0, 22.2, 31.3, 38.3, 45.8, 52.8, 58.4, 62.9, 67.7, 70.7], "energy_meV_per_formula_unit": [0.0, 7.4, 24.1, 36.1, 39.3, 31.0, 22.9, 27.7, 36.6, 43.2, 45.1, 40.7, 37.1], "largest_force_left_eV_per_A": 0.04}}, "top": {"r²SCAN+rVV10": {"a_b_c_A": [5.253, 5.06, 5.05], "angles_deg": [91.4, 91.8, 91.3], "volume_per_cation_site_A3": 33.53, "by_element": {"Al": {"coordination": 4.6, "bond_A": 1.886, "bader_charge_e": 2.59}, "Hf": {"coordination": 6.2, "bond_A": 2.114, "bader_charge_e": 2.73}, "O": {"coordination": 3.1, "bond_A": 2.098, "bader_charge_e": -1.38}}, "mean_anion_shifts_from_fluorite_A": {"tetragonal_along_a": 0.352, "polar_along_c": -0.137, "antipolar_along_c": -0.138}, "mean_stress_in_the_plane_GPa": 3.3}, "gap_eV": {"r²SCAN+rVV10": 4.36, "HSE06": 5.5}}}, "with the layers changing roles": {"motion": "The spacer layers turn polar as the polar ones turn into spacers. Halfway is the Pbcn structure, or the tetragonal one where the antipolar shift vanishes.", "barrier_meV_per_formula_unit": {"r²SCAN+rVV10": 55.7, "HSE06": 31.5}, "HSE06_along_the_band": {"about": "The r²SCAN+rVV10 top is image 8, where the start is 0. HSE06 was run on each inner image whose r²SCAN+rVV10 energy over the start is positive and exceeds 80% of HSE06's at that top, and its highest counts as its top. Its own path wasn't relaxed.", "energy_by_image_meV_per_formula_unit": {"3": 23.4, "4": 29.4, "5": 26.5, "6": 19.8, "7": 19.4, "8": 28.0, "9": 31.5, "10": 30.4, "11": 27.5, "the band's end": 28.1}}, "another_way": "In r²SCAN+rVV10 this band keeps an antipolar shift halfway, as the Pbcn structure does. A second band to the same state, begun by the tetragonal structure, has a barrier of 48.1 meV per formula unit. So this route's other values aren't for the lowest way to that state.", "polarisation_uC_per_cm2": {"r²SCAN+rVV10": 37.0}, "steepest_slope_as_a_field_there_and_back_MV_per_cm": {"r²SCAN+rVV10": [12.6, 7.1]}, "reversed_state's_energy_meV_per_formula_unit": {"r²SCAN+rVV10": 29.9}, "antipolar_shift_near_halfway_A": {"r²SCAN+rVV10": 0.32}, "r²SCAN+rVV10": {"polarisation_normal_to_the_film_uC_per_cm2": 21.1, "anions'_mean_travel_against_the_cations_A": 0.408, "effective_charge_of_an_anion_over_that_travel_e": -1.92, "images": {"charge_switched_uC_per_cm2": [0.0, 2.9, 9.3, 16.6, 23.5, 30.1, 35.3, 42.1, 48.4, 54.1, 61.0, 68.0, 74.1], "energy_meV_per_formula_unit": [0.0, 4.7, 19.9, 38.1, 51.0, 55.0, 53.6, 53.5, 55.7, 53.2, 44.8, 34.8, 29.9], "largest_force_left_eV_per_A": 0.03}}, "top": {"r²SCAN+rVV10": {"a_b_c_A": [5.446, 4.985, 5.123], "angles_deg": [91.4, 88.8, 89.8], "volume_per_cation_site_A3": 34.76, "by_element": {"Al": {"coordination": 5.2, "bond_A": 1.91, "bader_charge_e": 2.59}, "Hf": {"coordination": 5.8, "bond_A": 2.09, "bader_charge_e": 2.73}, "O": {"coordination": 2.9, "bond_A": 2.077, "bader_charge_e": -1.38}}, "mean_anion_shifts_from_fluorite_A": {"tetragonal_along_a": 0.465, "polar_along_c": -0.065, "antipolar_along_c": 0.3}, "mean_stress_in_the_plane_GPa": 2.8}, "gap_eV": {"r²SCAN+rVV10": 4.2, "HSE06": 5.36}}}, "across the cation planes": {"motion": "The threefold oxygens go on through a plane of cations, by the Pbcm structure. That moves charge the opposite way to the other two routes.", "barrier_meV_per_formula_unit": {"r²SCAN+rVV10": 177.6, "HSE06": 195.9}, "polarisation_uC_per_cm2": {"r²SCAN+rVV10": 79.9}, "steepest_slope_as_a_field_there_and_back_MV_per_cm": {"r²SCAN+rVV10": [16.0, 17.1]}, "reversed_state's_energy_meV_per_formula_unit": {"r²SCAN+rVV10": 17.2}, "r²SCAN+rVV10": {"polarisation_normal_to_the_film_uC_per_cm2": 45.5, "anions'_mean_travel_against_the_cations_A": 0.832, "effective_charge_of_an_anion_over_that_travel_e": -2.04, "images": {"charge_switched_uC_per_cm2": [0.0, 4.3, 11.4, 23.1, 38.3, 57.3, 81.0, 95.5, 110.0, 124.4, 138.4, 149.8, 156.4, 159.7], "energy_meV_per_formula_unit": [0.0, 5.1, 18.2, 49.9, 100.1, 153.6, 177.3, 169.8, 145.9, 107.2, 59.6, 31.9, 23.1, 17.2], "largest_force_left_eV_per_A": 0.04}}, "top": {"r²SCAN+rVV10": {"a_b_c_A": [5.287, 4.971, 5.063], "angles_deg": [92.3, 91.2, 91.9], "volume_per_cation_site_A3": 33.22, "by_element": {"Al": {"coordination": 4.8, "bond_A": 1.873, "bader_charge_e": 2.58}, "Hf": {"coordination": 6.1, "bond_A": 2.122, "bader_charge_e": 2.72}, "O": {"coordination": 3.0, "bond_A": 2.091, "bader_charge_e": -1.38}}, "mean_anion_shifts_from_fluorite_A": {"tetragonal_along_a": 0.344, "polar_along_c": 0.625, "antipolar_along_c": 0.657}, "mean_stress_in_the_plane_GPa": 6.7}, "gap_eV": {"r²SCAN+rVV10": 4.05, "HSE06": 5.15}}}}, "easiest_uniform_route": {"r²SCAN+rVV10": "by the tetragonal structure", "HSE06": "with the layers changing roles", "note": "r²SCAN+rVV10 counts the second band with the layers changing roles. The other methods have only the first bands."}, "lowest_free_path_found": {"search": "PET-MAD relaxed 14 paths, towards 3 reversed states. The one that was kept, by its r²SCAN+rVV10 top, began as the route by the tetragonal structure, taken as a moving front. It has 3 high summits in PET-MAD, of which r²SCAN+rVV10 refined 2. No path began from the second, lower band with the layers changing roles, which might have led to a lower one.", "barrier_meV_per_formula_unit": {"r²SCAN+rVV10": 38.0}, "r²SCAN+rVV10": {"barrier_eV_per_cell": 1.22, "barrier_over_the_lowest_uniform_one": 0.84, "rows_of_oxygen_at_the_top": {"under a fifth of the way": 0, "on their way": 1, "over four fifths of the way": 7}}, "top": {"r²SCAN+rVV10": {"a_b_c_A": [5.265, 5.065, 5.043], "angles_deg": [91.4, 91.7, 91.1], "volume_per_cation_site_A3": 33.58, "by_element": {"Al": {"coordination": 5.2, "bond_A": 1.921, "bader_charge_e": 2.6}, "Hf": {"coordination": 6.3, "bond_A": 2.118, "bader_charge_e": 2.73}, "O": {"coordination": 3.1, "bond_A": 2.104, "bader_charge_e": -1.38}}, "mean_anion_shifts_from_fluorite_A": {"tetragonal_along_a": 0.366, "polar_along_c": -0.17, "antipolar_along_c": -0.192}, "mean_stress_in_the_plane_GPa": 3.7}, "gap_eV": {"r²SCAN+rVV10": 4.38, "HSE06": 5.54}}}, "changes": {"from": "HfO2 with Al on 6.25% of the cation sites and compensating vacancies on 1.56% of the O sites, as a (111) film at 0% biaxial strain", "the barrier to uniform reversal by the tetragonal structure, in meV per formula unit": {"r²SCAN+rVV10": -10.9, "HSE06": -3.2, "methods_agree_on_the_sign": "yes among these, but the polar phase isn't kept in r²SCAN, PBEsol and LDA"}, "the barrier to uniform reversal with the layers changing roles, in meV per formula unit": {"r²SCAN+rVV10": -6.0, "HSE06": -4.1, "methods_agree_on_the_sign": "yes among these, but the polar phase isn't kept in r²SCAN, PBEsol and LDA", "note": "The other case's record lists a doubt on this."}, "the barrier to uniform reversal across the cation planes, in meV per formula unit": {"r²SCAN+rVV10": 19.6, "HSE06": 12.2, "methods_agree_on_the_sign": "yes among these, but the polar phase isn't kept in r²SCAN, PBEsol and LDA"}, "the barrier on the lowest free path found, in meV per formula unit": {"r²SCAN+rVV10": -6.3, "HSE06": -2.1, "methods_agree_on_the_sign": "yes among these, but the polar phase isn't kept in r²SCAN, PBEsol and LDA"}, "the polarisation that reverses by the tetragonal structure, in μC/cm²": {"r²SCAN+rVV10": -9.0}, "the polarisation that reverses across the cation planes, in μC/cm²": {"r²SCAN+rVV10": 7.5}}, "r²SCAN+rVV10_structure_at_the_top_by_the_tetragonal_structure": {"cell_A": [[10.505, -0.079, -0.167], [-0.15, 10.118, -0.167], [-0.15, -0.079, 10.099]], "fractional_positions": {"Al": "0.0174 0.0065 0.0274; 0.2664 0.4887 0.2624", "Hf": "0.0121 0.0038 0.5348; 0.0037 0.2437 0.2587; 0.0205 0.2440 0.7713; 0.9964 0.5034 0.0227; 0.9832 0.5096 0.5222; 0.9923 0.7659 0.2703; 0.9863 0.7554 0.7771; 0.2579 0.9988 0.2724; 0.2722 0.0132 0.7524; 0.2403 0.2383 0.0267; 0.2371 0.2630 0.4955; 0.2591 0.5033 0.7668; 0.2424 0.7235 0.0456; 0.2355 0.7294 0.5130; 0.4843 0.0041 0.0250; 0.4930 0.9946 0.5219; 0.5133 0.2478 0.2737; 0.5178 0.2453 0.7792; 0.4896 0.5013 0.0303; 0.4842 0.4987 0.5277; 0.5165 0.7476 0.2731; 0.5107 0.7409 0.7810; 0.7591 0.0005 0.2739; 0.7672 0.0030 0.7785; 0.7450 0.2276 0.0211; 0.7376 0.2380 0.5199; 0.7667 0.4929 0.2649; 0.7628 0.4955 0.7704; 0.7388 0.7389 0.0282; 0.7302 0.7389 0.5325", "O": "0.1438 0.1080 0.1473; 0.0958 0.1259 0.3965; 0.1587 0.1324 0.6419; 0.1126 0.0943 0.8965; 0.0738 0.3349 0.0891; 0.1683 0.3632 0.3389; 0.0803 0.3590 0.6046; 0.1791 0.3513 0.8630; 0.1542 0.5876 0.1551; 0.0744 0.6444 0.4088; 0.1378 0.6161 0.6489; 0.1032 0.6499 0.9052; 0.0857 0.8545 0.1091; 0.1570 0.8690 0.3787; 0.1022 0.8806 0.6715; 0.3920 0.1332 0.1505; 0.3490 0.1218 0.4060; 0.4096 0.1207 0.6564; 0.3636 0.1397 0.8997; 0.3345 0.3932 0.1260; 0.4100 0.3718 0.3820; 0.3320 0.3913 0.6222; 0.4276 0.3973 0.8659; 0.3962 0.6376 0.1489; 0.3272 0.6053 0.3927; 0.3891 0.6361 0.6461; 0.3508 0.6333 0.9009; 0.3309 0.8936 0.1131; 0.4113 0.8817 0.3629; 0.3312 0.8922 0.6024; 0.4035 0.8896 0.8639; 0.6434 0.1090 0.1472; 0.5991 0.1156 0.3963; 0.6557 0.1044 0.6446; 0.6102 0.1039 0.8967; 0.5873 0.3522 0.1172; 0.6666 0.3604 0.3695; 0.5805 0.3477 0.6184; 0.6801 0.3478 0.8684; 0.6450 0.6121 0.1549; 0.5842 0.6231 0.4099; 0.6379 0.6079 0.6558; 0.6018 0.6115 0.9054; 0.5837 0.8561 0.1177; 0.6627 0.8652 0.3846; 0.5810 0.8500 0.6271; 0.6730 0.8518 0.8722; 0.8995 0.1056 0.1258; 0.8464 0.1561 0.3729; 0.9041 0.1326 0.6324; 0.8600 0.1577 0.8757; 0.8404 0.3818 0.1079; 0.9267 0.4041 0.3521; 0.8265 0.3972 0.6041; 0.9379 0.4121 0.8435; 0.9008 0.6195 0.1524; 0.8328 0.6349 0.3994; 0.8850 0.6336 0.6516; 0.8522 0.6350 0.9019; 0.8339 0.8563 0.1599; 0.9136 0.9054 0.3889; 0.8481 0.8774 0.6427; 0.9268 0.9045 0.8980"}}, "notes_on_the_results": {"doubts": ["In r²SCAN, the polar phase distorted past our own limits for counting it as that phase, or changed its variant. It ended 0.23 Å rms from the pure polar phase, with 3 atoms over 0.7 Å from its sites, and 23% of the way to the monoclinic phase.", "In PBEsol, the polar phase distorted past our own limits for counting it as that phase, or changed its variant. It ended 0.24 Å rms from the pure polar phase, with 4 atoms over 0.7 Å from its sites, and 22% of the way to the monoclinic phase.", "In LDA, the polar phase distorted past our own limits for counting it as that phase, or changed its variant. It ended 0.24 Å rms from the pure polar phase, with 4 atoms over 0.7 Å from its sites, and 21% of the way to the monoclinic phase."]}, "run_times": ["tighter r²SCAN+rVV10 relaxations of the phases in our DFT code, 7 runs (95 atoms): 110 to 166 s each on 8 vCPUs (AMD EPYC, AMD EPYC 9755, Intel Xeon).", "one route's r²SCAN+rVV10 relaxations and elastic bands in our DFT code, with starts and steps from PET-MAD, 5 runs (95 atoms): 699 to 1,484 s each on 8 vCPUs (AMD EPYC, Intel Xeon).", "a search for paths with PET-MAD, and its r²SCAN+rVV10 saddles in our DFT code, 2 runs (95 atoms): 1,276 to 1,593 s each on 16 vCPUs (AMD EPYC, Intel Xeon).", "r²SCAN+rVV10 single points in our DFT code, with a search for lower electronic states and Bader charges (95 atoms): 1,858 s on 8 vCPUs (AMD EPYC).", "the phases, bands and saddle relaxed again in r²SCAN, in our DFT code, with steps from PET-MAD (95 atoms): 466 s on 8 vCPUs (Intel Xeon).", "tighter r²SCAN relaxations of the phases in our DFT code (95 atoms): 539 s on 8 vCPUs (Intel Xeon).", "r²SCAN single points in our DFT code, with a search for lower electronic states (95 atoms): 469 s on 8 vCPUs (AMD EPYC).", "the phases, bands and saddle relaxed again in PBEsol, in our DFT code, with steps from PET-MAD (95 atoms): 420 s on 8 vCPUs (Intel Xeon).", "tighter PBEsol relaxations of the phases in our DFT code (95 atoms): 325 s on 8 vCPUs (Intel Xeon).", "PBEsol single points in our DFT code, with a search for lower electronic states (95 atoms): 122 s on 8 vCPUs (Intel Xeon).", "the phases, bands and saddle relaxed again in LDA, in our DFT code, with steps from PET-MAD (95 atoms): 458 s on 8 vCPUs (Intel Xeon).", "tighter LDA relaxations of the phases in our DFT code (95 atoms): 162 s on 8 vCPUs (Intel Xeon).", "LDA single points in our DFT code, with a search for lower electronic states (95 atoms): 121 s on 8 vCPUs (Intel Xeon).", "HSE06 single points in our DFT code, with a search for lower electronic states (95 atoms): 3,201 s on 16 vCPUs (AMD EPYC).", "r²SCAN+rVV10 single points in our DFT code, with a search for lower electronic states and Berry phases (95 atoms): 2,406 s on 8 vCPUs (AMD EPYC).", "r²SCAN+rVV10 single points in our DFT code, with a search for lower electronic states (95 atoms): 190 s on 8 vCPUs (AMD EPYC).", "HSE06 single points in our DFT code, with a search for lower electronic states, 3 runs (95 atoms): 14 to 97 s each on one H100."]}